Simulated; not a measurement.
{"material": "amorphous Y₀.₈Zr₀.₂O₀.₉₇N₀.₄₂ on GaN", "family": "amorphous insulators on GaN and silicon carbide", "design": {"channel": "GaN", "host": "Y", "guest": "Zr", "share": 0.2, "nitrogen": 0.3}, "what": "one periodic stack of partly crystallised Y₀.₈Zr₀.₂O₀.₉₇N₀.₄₂ and GaN(0001), with two interfaces", "formula": "Ga120Y36Zr9H18N142O48", "method": "Quenched from the melt with the learned potential PET-MAD, and partly relaxed in r²SCAN with the channel's inner planes held. The barriers use this stack's line-up, HSE06 edges for the channel, and dielectric-dependent PBE0 edges for the vibrating glass. The channel is two mirrored halves, whose backs are capped with hydrogen and face each other across a gap.", "check_against_measurements": {"summary": "Barriers for holes were compared with 18 photoemission values from three groups, mostly of simple oxides on GaN. A change of insulator within one group's values was 0.63 eV off, against 1.03 eV for predicting no change, but among the metal oxides alone it was hardly better than predicting no change. Barriers for electrons failed the same check (1.6 eV off, no better than no change), and oxynitrides, the interface's own dipole and the other properties are unchecked.", "properties": {"barrier for holes": {"bar": "missed, with an error in a change of 0.63 eV, where 0.5 was allowed and predicting no change gives 1.03", "least_change_taken_as_resolved": "0.65 eV"}}, "failed": {"barrier for electrons": "an error in a change of 1.63 eV, against a bar of 0.50 and 1.60 for predicting no change"}}, "known_limit": "Against 12 measured cases on GaN and SiC, ten of this method's conduction edges were within about 0.8 eV, as often high as low. MgO's was about 3 eV too low, and that of an oxide of Al and Ti 1.5 eV too high. So a change in the barrier for electrons between insulators was no better than predicting none.", "caveats": ["By our own rule, a cell is partly crystallised if its cations' strongest Bragg peak is over half a perfect crystal's. Glassy ones have 0.15 to 0.4 of it, and some lie between.", "The hybrid's gaps of these glasses can miss those of real films by about 2 eV either way. Silica's is 9.9 eV against a measured 8.9 (Afanas'ev and Stesmans, 2000), and MgO's barriers on GaN are 2.3 eV for holes and 0.1 for electrons, against a measured 1.2 and 2.8 (Supardan and colleagues, 2019)."], "quench_ps": 13.8, "partly_crystallised": true, "strongest_bragg_peak_of_the_cations": 0.503, "barriers_ev": {"electrons": 0.927, "holes": -0.309}, "r2scan_gap_at_one_k_point_ev": 1.757, "largest_force_left_ev_angstrom": 0.123, "structure_from_learned_potential": {"lattice_angstrom": [[9.567, 5.524, 0.0], [-9.567, 5.524, 0.0], [0.0, 0.0, 47.451]], "sites_fractional": [["Ga", 0.9917, 0.4901, 0.5943], ["Ga", 0.1695, 0.83, 0.5926], ["Ga", 0.0, 0.9997, 0.5838], ["Ga", 0.1773, 0.3392, 0.5911], ["Ga", 0.3367, 0.6747, 0.5891], ["Ga", 0.3274, 0.153, 0.5909], ["Ga", 0.5027, 0.5056, 0.5888], ["Ga", 0.669, 0.8301, 0.5916], ["Ga", 0.5066, 0.0042, 0.5935], ["Ga", 0.6625, 0.3396, 0.5911], ["Ga", 0.8367, 0.6654, 0.5908], ["Ga", 0.8327, 0.1677, 0.5934], ["N", 0.1603, 0.6597, 0.5785], ["N", 0.3364, 0.9931, 0.5778], ["N", 0.168, 0.167, 0.5774], ["N", 0.3366, 0.5063, 0.5763], ["N", 0.5087, 0.8411, 0.5776], ["N", 0.4908, 0.3295, 0.5777], ["N", 0.6724, 0.6684, 0.5767], ["N", 0.833, 0.0017, 0.5783], ["N", 0.6694, 0.1724, 0.5791], ["N", 0.8326, 0.4984, 0.5773], ["N", 0.0047, 0.8345, 0.5778], ["N", 0.0028, 0.3291, 0.5789], ["Ga", 0.1648, 0.6649, 0.5371], ["Ga", 0.3341, 0.9984, 0.5368], ["Ga", 0.1688, 0.1688, 0.5356], ["Ga", 0.3337, 0.501, 0.5358], ["Ga", 0.5013, 0.8351, 0.5366], ["Ga", 0.4991, 0.3327, 0.5365], ["Ga", 0.6678, 0.6672, 0.536], ["Ga", 0.8313, 0.0006, 0.5361], ["Ga", 0.6668, 0.1672, 0.5373], ["Ga", 0.8337, 0.4993, 0.5366], ["Ga", 0.0009, 0.8314, 0.5359], ["Ga", 0.0001, 0.3332, 0.5374], ["N", 0.0, 0.5, 0.5231], ["N", 0.1667, 0.8333, 0.5231], ["N", 0.0, 0.0, 0.5231], ["N", 0.1667, 0.3333, 0.5231], ["N", 0.3333, 0.6667, 0.5231], ["N", 0.3333, 0.1667, 0.5231], ["N", 0.5, 0.5, 0.5231], ["N", 0.6667, 0.8333, 0.5231], ["N", 0.5, 0.0, 0.5231], ["N", 0.6667, 0.3333, 0.5231], ["N", 0.8333, 0.6667, 0.5231], ["N", 0.8333, 0.1667, 0.5231], ["Ga", 0.0, 0.5, 0.4818], ["Ga", 0.1667, 0.8333, 0.4818], ["Ga", 0.0, 0.0, 0.4818], ["Ga", 0.1667, 0.3333, 0.4818], ["Ga", 0.3333, 0.6667, 0.4818], ["Ga", 0.3333, 0.1667, 0.4818], ["Ga", 0.5, 0.5, 0.4818], ["Ga", 0.6667, 0.8333, 0.4818], ["Ga", 0.5, 0.0, 0.4818], ["Ga", 0.6667, 0.3333, 0.4818], ["Ga", 0.8333, 0.6667, 0.4818], ["Ga", 0.8333, 0.1667, 0.4818], ["N", 0.1667, 0.6667, 0.4683], ["N", 0.3333, 1.0, 0.4683], ["N", 0.1667, 0.1667, 0.4683], ["N", 0.3333, 0.5, 0.4683], ["N", 0.5, 0.8333, 0.4683], ["N", 0.5, 0.3333, 0.4683], ["N", 0.6667, 0.6667, 0.4683], ["N", 0.8333, 1.0, 0.4683], ["N", 0.6667, 0.1667, 0.4683], ["N", 0.8333, 0.5, 0.4683], ["N", 0.0, 0.8333, 0.4683], ["N", 1.0, 0.3333, 0.4683], ["Ga", 0.1667, 0.6667, 0.4271], ["Ga", 0.3333, 1.0, 0.4271], ["Ga", 0.1667, 0.1667, 0.4271], ["Ga", 0.3333, 0.5, 0.4271], ["Ga", 0.5, 0.8333, 0.4271], ["Ga", 0.5, 0.3333, 0.4271], ["Ga", 0.6667, 0.6667, 0.4271], ["Ga", 0.8333, 1.0, 0.4271], ["Ga", 0.6667, 0.1667, 0.4271], ["Ga", 0.8333, 0.5, 0.4271], ["Ga", 0.0, 0.8333, 0.4271], ["Ga", 1.0, 0.3333, 0.4271], ["N", 0.0, 0.5, 0.4136], ["N", 0.1667, 0.8333, 0.4136], ["N", 0.0, 0.0, 0.4136], ["N", 0.1667, 0.3333, 0.4136], ["N", 0.3333, 0.6667, 0.4136], ["N", 0.3333, 0.1667, 0.4136], ["N", 0.5, 0.5, 0.4136], ["N", 0.6667, 0.8333, 0.4136], ["N", 0.5, 0.0, 0.4136], ["N", 0.6667, 0.3333, 0.4136], ["N", 0.8333, 0.6667, 0.4136], ["N", 0.8333, 0.1667, 0.4136], ["Ga", 0.0, 0.5, 0.3724], ["Ga", 0.1667, 0.8333, 0.3724], ["Ga", 0.0, 0.0, 0.3724], ["Ga", 0.1667, 0.3333, 0.3724], ["Ga", 0.3333, 0.6667, 0.3724], ["Ga", 0.3333, 0.1667, 0.3724], ["Ga", 0.5, 0.5, 0.3724], ["Ga", 0.6667, 0.8333, 0.3724], ["Ga", 0.5, 0.0, 0.3724], ["Ga", 0.6667, 0.3333, 0.3724], ["Ga", 0.8333, 0.6667, 0.3724], ["Ga", 0.8333, 0.1667, 0.3724], ["N", 0.1667, 0.6667, 0.3589], ["N", 0.3333, 1.0, 0.3589], ["N", 0.1667, 0.1667, 0.3589], ["N", 0.3333, 0.5, 0.3589], ["N", 0.5, 0.8333, 0.3589], ["N", 0.5, 0.3333, 0.3589], ["N", 0.6667, 0.6667, 0.3589], ["N", 0.8333, 1.0, 0.3589], ["N", 0.6667, 0.1667, 0.3589], ["N", 0.8333, 0.5, 0.3589], ["N", 0.0, 0.8333, 0.3589], ["N", 1.0, 0.3333, 0.3589], ["H", 0.3333, 1.0, 0.3374], ["H", 0.1667, 0.1667, 0.3374], ["H", 0.3333, 0.5, 0.3374], ["H", 0.5, 0.8333, 0.3374], ["H", 0.6667, 0.6667, 0.3374], ["H", 0.6667, 0.1667, 0.3374], ["H", 0.8333, 0.5, 0.3374], ["H", 0.0, 0.8333, 0.3374], ["H", 1.0, 0.3333, 0.3374], ["Ga", 0.9809, 0.4959, 0.0014], ["Ga", 0.1711, 0.8385, 0.9924], ["Ga", 0.9966, 0.0144, 0.0034], ["Ga", 0.1472, 0.3183, 0.0014], ["Ga", 0.3114, 0.6421, 0.9949], ["Ga", 0.3342, 0.1789, 0.9938], ["Ga", 0.5027, 0.4996, 0.0039], ["Ga", 0.6584, 0.8399, 0.0013], ["Ga", 0.4965, 0.9996, 0.0053], ["Ga", 0.6877, 0.3401, 0.0011], ["Ga", 0.8329, 0.677, 0.0034], ["Ga", 0.8514, 0.178, 0.9988], ["N", 0.1584, 0.6665, 0.01], ["N", 0.3314, 0.0066, 0.01], ["N", 0.1718, 0.1682, 0.0149], ["N", 0.3247, 0.4893, 0.0129], ["N", 0.4808, 0.8224, 0.0122], ["N", 0.508, 0.3302, 0.0119], ["N", 0.6629, 0.6753, 0.015], ["N", 0.8257, 0.0005, 0.0152], ["N", 0.6711, 0.1623, 0.0125], ["N", 0.8302, 0.5125, 0.0173], ["N", 0.0086, 0.8466, 0.0116], ["N", 0.0004, 0.3438, 0.0167], ["Ga", 0.1658, 0.6671, 0.0528], ["Ga", 0.3301, 0.0008, 0.0535], ["Ga", 0.1687, 0.1677, 0.0554], ["Ga", 0.3311, 0.499, 0.0544], ["Ga", 0.4968, 0.8299, 0.0546], ["Ga", 0.5004, 0.3312, 0.054], ["Ga", 0.6667, 0.668, 0.0557], ["Ga", 0.8322, 0.0001, 0.0557], ["Ga", 0.6689, 0.167, 0.0549], ["Ga", 0.8335, 0.5012, 0.0568], ["Ga", 0.0029, 0.8355, 0.054], ["Ga", 0.0003, 0.3346, 0.0563], ["N", 0.0, 0.5, 0.0682], ["N", 0.1667, 0.8333, 0.0682], ["N", 0.0, 0.0, 0.0682], ["N", 0.1667, 0.3333, 0.0682], ["N", 0.3333, 0.6667, 0.0682], ["N", 0.3333, 0.1667, 0.0682], ["N", 0.5, 0.5, 0.0682], ["N", 0.6667, 0.8333, 0.0682], ["N", 0.5, 0.0, 0.0682], ["N", 0.6667, 0.3333, 0.0682], ["N", 0.8333, 0.6667, 0.0682], ["N", 0.8333, 0.1667, 0.0682], ["Ga", 0.0, 0.5, 0.1095], ["Ga", 0.1667, 0.8333, 0.1095], ["Ga", 0.0, 0.0, 0.1095], ["Ga", 0.1667, 0.3333, 0.1095], ["Ga", 0.3333, 0.6667, 0.1095], ["Ga", 0.3333, 0.1667, 0.1095], ["Ga", 0.5, 0.5, 0.1095], ["Ga", 0.6667, 0.8333, 0.1095], ["Ga", 0.5, 0.0, 0.1095], ["Ga", 0.6667, 0.3333, 0.1095], ["Ga", 0.8333, 0.6667, 0.1095], ["Ga", 0.8333, 0.1667, 0.1095], ["N", 0.1667, 0.6667, 0.123], ["N", 0.3333, 1.0, 0.123], ["N", 0.1667, 0.1667, 0.123], ["N", 0.3333, 0.5, 0.123], ["N", 0.5, 0.8333, 0.123], ["N", 0.5, 0.3333, 0.123], ["N", 0.6667, 0.6667, 0.123], ["N", 0.8333, 1.0, 0.123], ["N", 0.6667, 0.1667, 0.123], ["N", 0.8333, 0.5, 0.123], ["N", 0.0, 0.8333, 0.123], ["N", 1.0, 0.3333, 0.123], ["Ga", 0.1667, 0.6667, 0.1642], ["Ga", 0.3333, 1.0, 0.1642], ["Ga", 0.1667, 0.1667, 0.1642], ["Ga", 0.3333, 0.5, 0.1642], ["Ga", 0.5, 0.8333, 0.1642], ["Ga", 0.5, 0.3333, 0.1642], ["Ga", 0.6667, 0.6667, 0.1642], ["Ga", 0.8333, 1.0, 0.1642], ["Ga", 0.6667, 0.1667, 0.1642], ["Ga", 0.8333, 0.5, 0.1642], ["Ga", 0.0, 0.8333, 0.1642], ["Ga", 1.0, 0.3333, 0.1642], ["N", 0.0, 0.5, 0.1777], ["N", 0.1667, 0.8333, 0.1777], ["N", 0.0, 0.0, 0.1777], ["N", 0.1667, 0.3333, 0.1777], ["N", 0.3333, 0.6667, 0.1777], ["N", 0.3333, 0.1667, 0.1777], ["N", 0.5, 0.5, 0.1777], ["N", 0.6667, 0.8333, 0.1777], ["N", 0.5, 0.0, 0.1777], ["N", 0.6667, 0.3333, 0.1777], ["N", 0.8333, 0.6667, 0.1777], ["N", 0.8333, 0.1667, 0.1777], ["Ga", 0.0, 0.5, 0.2189], ["Ga", 0.1667, 0.8333, 0.2189], ["Ga", 0.0, 0.0, 0.2189], ["Ga", 0.1667, 0.3333, 0.2189], ["Ga", 0.3333, 0.6667, 0.2189], ["Ga", 0.3333, 0.1667, 0.2189], ["Ga", 0.5, 0.5, 0.2189], ["Ga", 0.6667, 0.8333, 0.2189], ["Ga", 0.5, 0.0, 0.2189], ["Ga", 0.6667, 0.3333, 0.2189], ["Ga", 0.8333, 0.6667, 0.2189], ["Ga", 0.8333, 0.1667, 0.2189], ["N", 0.1667, 0.6667, 0.2324], ["N", 0.3333, 1.0, 0.2324], ["N", 0.1667, 0.1667, 0.2324], ["N", 0.3333, 0.5, 0.2324], ["N", 0.5, 0.8333, 0.2324], ["N", 0.5, 0.3333, 0.2324], ["N", 0.6667, 0.6667, 0.2324], ["N", 0.8333, 1.0, 0.2324], ["N", 0.6667, 0.1667, 0.2324], ["N", 0.8333, 0.5, 0.2324], ["N", 0.0, 0.8333, 0.2324], ["N", 1.0, 0.3333, 0.2324], ["H", 0.3333, 1.0, 0.2539], ["H", 0.1667, 0.1667, 0.2539], ["H", 0.3333, 0.5, 0.2539], ["H", 0.5, 0.8333, 0.2539], ["H", 0.6667, 0.6667, 0.2539], ["H", 0.6667, 0.1667, 0.2539], ["H", 0.8333, 0.5, 0.2539], ["H", 0.0, 0.8333, 0.2539], ["H", 1.0, 0.3333, 0.2539], ["O", 0.8085, 0.5592, 0.7885], ["N", 0.6235, 0.9602, 0.7755], ["O", 0.266, 0.5312, 0.7959], ["O", 0.6498, 0.8696, 0.9629], ["O", 0.2818, 0.4284, 0.8491], ["Y", 0.3296, 0.3829, 0.8067], ["O", 0.6966, 0.8294, 0.6301], ["O", 0.5298, 0.0271, 0.6332], ["N", 0.0516, 0.1848, 0.7847], ["O", 0.4757, 0.5715, 0.9138], ["O", 0.4818, 0.2005, 0.6778], ["Zr", 0.1951, 0.9, 0.7346], ["Y", 0.7458, 0.6517, 0.8258], ["Y", 0.0087, 0.6504, 0.6552], ["N", 0.7127, 0.4603, 0.8498], ["Y", 0.0181, 0.3772, 0.9408], ["Y", 0.8508, 0.1869, 0.8683], ["O", 0.4555, 0.4965, 0.6798], ["N", 0.8755, 0.8934, 0.9236], ["N", 0.1048, 0.6631, 0.7463], ["Y", 0.5738, 0.9287, 0.7251], ["N", 0.825, 0.2763, 0.9116], ["O", 0.626, 0.3535, 0.6292], ["Y", 0.199, 0.573, 0.8403], ["N", 0.2253, 0.7225, 0.8794], ["Y", 0.8121, 0.382, 0.8163], ["Y", 0.4482, 0.2175, 0.7216], ["N", 0.5411, 0.2424, 0.7984], ["N", 0.9911, 0.1901, 0.6844], ["Y", 0.6991, 0.6699, 0.6566], ["O", 0.4324, 0.283, 0.8897], ["O", 0.8551, 0.0718, 0.7358], ["N", 0.9934, 0.1834, 0.9712], ["O", 0.8778, 0.7053, 0.6854], ["O", 0.0935, 0.3887, 0.7303], ["Y", 0.6678, 0.0223, 0.9303], ["O", 0.2105, 0.9415, 0.7799], ["O", 0.6552, 0.4682, 0.7278], ["O", 0.6902, 0.1698, 0.8402], ["N", 0.9515, 0.4469, 0.6333], ["O", 0.856, 0.6713, 0.629], ["Y", 0.216, 0.2386, 0.8742], ["Y", 0.9103, 0.5281, 0.8817], ["Y", 0.1589, 0.2319, 0.7402], ["O", 0.4279, 0.696, 0.7392], ["O", 0.4507, 0.8868, 0.9173], ["Y", 0.0843, 0.4752, 0.7708], ["O", 0.8272, 0.1571, 0.6335], ["O", 0.036, 0.5748, 0.923], ["O", 0.2782, 0.1702, 0.8346], ["N", 0.6845, 0.8074, 0.6952], ["O", 0.7041, 0.9729, 0.8869], ["O", 0.3983, 0.7964, 0.8252], ["Y", 0.5208, 0.5729, 0.7214], ["Zr", 0.2537, 0.7201, 0.9266], ["Y", 0.5945, 0.4302, 0.7735], ["Y", 0.448, 0.0229, 0.7851], ["Y", 0.4247, 0.3128, 0.6474], ["N", 0.548, 0.5745, 0.7999], ["Y", 0.515, 0.2231, 0.8466], ["O", 0.3714, 0.7091, 0.6272], ["Zr", 0.8583, 0.8906, 0.8811], ["N", 0.3025, 0.209, 0.9551], ["Zr", 0.3453, 0.4328, 0.9408], ["O", 0.5145, 0.5157, 0.9657], ["O", 0.9808, 0.8248, 0.8243], ["O", 0.6877, 0.723, 0.8641], ["N", 0.2605, 0.5628, 0.9556], ["Y", 0.6693, 0.7021, 0.9422], ["Y", 0.3396, 0.9593, 0.6598], ["O", 0.1704, 0.801, 0.6935], ["Y", 0.7174, 0.2709, 0.6566], ["Y", 0.1686, 0.8855, 0.865], ["Y", 0.9038, 0.9163, 0.7073], ["O", 0.3037, 0.1149, 0.6292], ["O", 0.9605, 0.8143, 0.7411], ["Y", 0.4742, 0.7235, 0.7885], ["O", 0.5667, 0.1524, 0.9441], ["N", 0.3814, 0.3606, 0.7485], ["Y", 0.9687, 0.7415, 0.9309], ["O", 0.1543, 0.3045, 0.9167], ["O", 0.168, 0.0284, 0.8998], ["Zr", 0.3476, 0.5534, 0.6493], ["O", 0.1773, 0.5161, 0.6728], ["O", 0.8276, 0.6826, 0.9656], ["N", 0.8445, 0.3785, 0.9712], ["N", 0.1951, 0.8443, 0.951], ["Y", 0.0741, 0.0478, 0.8159], ["O", 0.4347, 0.8387, 0.6845], ["O", 0.9703, 0.4069, 0.8535], ["Y", 0.2434, 0.6553, 0.71], ["Y", 0.4751, 0.8801, 0.8687], ["Zr", 0.7233, 0.3501, 0.9356], ["Y", 0.8835, 0.5925, 0.7218], ["Y", 0.5895, 0.5059, 0.8843], ["O", 0.8746, 0.4158, 0.6927], ["Y", 0.0263, 0.7315, 0.7863], ["O", 0.2014, 0.077, 0.7186], ["O", 0.0443, 0.571, 0.8091], ["O", 0.9596, 0.7566, 0.8825], ["Zr", 0.8327, 0.1113, 0.7758], ["Zr", 0.0319, 0.3228, 0.6498], ["O", 0.1731, 0.8173, 0.6313], ["Y", 0.3678, 0.0856, 0.9219], ["O", 0.6952, 0.1152, 0.6931], ["O", 0.4024, 0.0258, 0.8712], ["N", 0.4147, 0.0087, 0.7373], ["N", 0.7455, 0.5258, 0.9152], ["Y", 0.0764, 0.0957, 0.9372], ["N", 0.9855, 0.0794, 0.8584], ["O", 0.5097, 0.5292, 0.6278], ["Y", 0.6433, 0.9427, 0.6595], ["N", 0.215, 0.3603, 0.631], ["O", 0.856, 0.3005, 0.7738], ["Zr", 0.8979, 0.251, 0.7103]]}, "structure_after_r2scan": {"lattice_angstrom": [[9.567, 5.524, 0.0], [-9.567, 5.524, 0.0], [0.0, 0.0, 47.451]], "sites_fractional": [["Ga", 0.9929, 0.4898, 0.5946], ["Ga", 0.1708, 0.8305, 0.5927], ["Ga", 0.001, 0.0001, 0.5846], ["Ga", 0.1771, 0.3386, 0.5914], ["Ga", 0.337, 0.6738, 0.5894], ["Ga", 0.3283, 0.1529, 0.591], ["Ga", 0.5033, 0.5049, 0.5888], ["Ga", 0.669, 0.8293, 0.5918], ["Ga", 0.5072, 0.0035, 0.5937], ["Ga", 0.6637, 0.3393, 0.5915], ["Ga", 0.8374, 0.6656, 0.591], ["Ga", 0.8337, 0.1679, 0.5937], ["N", 0.1617, 0.6605, 0.5785], ["N", 0.3376, 0.9932, 0.5778], ["N", 0.1688, 0.1669, 0.5774], ["N", 0.3373, 0.5058, 0.5763], ["N", 0.5088, 0.8402, 0.5777], ["N", 0.4922, 0.3293, 0.5777], ["N", 0.673, 0.6682, 0.5767], ["N", 0.8334, 0.0012, 0.5783], ["N", 0.67, 0.1722, 0.5792], ["N", 0.8333, 0.4985, 0.5774], ["N", 0.0056, 0.835, 0.5778], ["N", 0.003, 0.3287, 0.5788], ["Ga", 0.1649, 0.6648, 0.5374], ["Ga", 0.3343, 0.9983, 0.537], ["Ga", 0.1687, 0.1688, 0.5359], ["Ga", 0.3336, 0.501, 0.536], ["Ga", 0.5014, 0.8352, 0.5369], ["Ga", 0.4992, 0.3327, 0.5367], ["Ga", 0.6679, 0.6673, 0.5362], ["Ga", 0.8315, 0.0007, 0.5364], ["Ga", 0.6668, 0.1674, 0.5376], ["Ga", 0.8337, 0.4993, 0.5369], ["Ga", 0.001, 0.8317, 0.5362], ["Ga", 0.0001, 0.3332, 0.5376], ["N", 0.0, 0.5, 0.5231], ["N", 0.1667, 0.8333, 0.5231], ["N", 0.0, 0.0, 0.5231], ["N", 0.1667, 0.3333, 0.5231], ["N", 0.3333, 0.6667, 0.5231], ["N", 0.3333, 0.1667, 0.5231], ["N", 0.5, 0.5, 0.5231], ["N", 0.6667, 0.8333, 0.5231], ["N", 0.5, 0.0, 0.5231], ["N", 0.6667, 0.3333, 0.5231], ["N", 0.8333, 0.6667, 0.5231], ["N", 0.8333, 0.1667, 0.5231], ["Ga", 0.0, 0.5, 0.4818], ["Ga", 0.1667, 0.8333, 0.4818], ["Ga", 0.0, 0.0, 0.4818], ["Ga", 0.1667, 0.3333, 0.4818], ["Ga", 0.3333, 0.6667, 0.4818], ["Ga", 0.3333, 0.1667, 0.4818], ["Ga", 0.5, 0.5, 0.4818], ["Ga", 0.6667, 0.8333, 0.4818], ["Ga", 0.5, 0.0, 0.4818], ["Ga", 0.6667, 0.3333, 0.4818], ["Ga", 0.8333, 0.6667, 0.4818], ["Ga", 0.8333, 0.1667, 0.4818], ["N", 0.1667, 0.6667, 0.4683], ["N", 0.3333, 1.0, 0.4683], ["N", 0.1667, 0.1667, 0.4683], ["N", 0.3333, 0.5, 0.4683], ["N", 0.5, 0.8333, 0.4683], ["N", 0.5, 0.3333, 0.4683], ["N", 0.6667, 0.6667, 0.4683], ["N", 0.8333, 1.0, 0.4683], ["N", 0.6667, 0.1667, 0.4683], ["N", 0.8333, 0.5, 0.4683], ["N", 0.0, 0.8333, 0.4683], ["N", 1.0, 0.3333, 0.4683], ["Ga", 0.1667, 0.6667, 0.4271], ["Ga", 0.3333, 1.0, 0.4271], ["Ga", 0.1667, 0.1667, 0.4271], ["Ga", 0.3333, 0.5, 0.4271], ["Ga", 0.5, 0.8333, 0.4271], ["Ga", 0.5, 0.3333, 0.4271], ["Ga", 0.6667, 0.6667, 0.4271], ["Ga", 0.8333, 1.0, 0.4271], ["Ga", 0.6667, 0.1667, 0.4271], ["Ga", 0.8333, 0.5, 0.4271], ["Ga", 0.0, 0.8333, 0.4271], ["Ga", 1.0, 0.3333, 0.4271], ["N", 0.0, 0.5, 0.4136], ["N", 0.1667, 0.8333, 0.4136], ["N", 0.0, 0.0, 0.4136], ["N", 0.1667, 0.3333, 0.4136], ["N", 0.3333, 0.6667, 0.4136], ["N", 0.3333, 0.1667, 0.4136], ["N", 0.5, 0.5, 0.4136], ["N", 0.6667, 0.8333, 0.4136], ["N", 0.5, 0.0, 0.4136], ["N", 0.6667, 0.3333, 0.4136], ["N", 0.8333, 0.6667, 0.4136], ["N", 0.8333, 0.1667, 0.4136], ["Ga", 0.0, 0.5, 0.3724], ["Ga", 0.1667, 0.8333, 0.3724], ["Ga", 0.0, 0.0, 0.3724], ["Ga", 0.1667, 0.3333, 0.3724], ["Ga", 0.3333, 0.6667, 0.3724], ["Ga", 0.3333, 0.1667, 0.3724], ["Ga", 0.5, 0.5, 0.3724], ["Ga", 0.6667, 0.8333, 0.3724], ["Ga", 0.5, 0.0, 0.3724], ["Ga", 0.6667, 0.3333, 0.3724], ["Ga", 0.8333, 0.6667, 0.3724], ["Ga", 0.8333, 0.1667, 0.3724], ["N", 0.1667, 0.6667, 0.3589], ["N", 0.3333, 1.0, 0.3589], ["N", 0.1667, 0.1667, 0.3589], ["N", 0.3333, 0.5, 0.3589], ["N", 0.5, 0.8333, 0.3589], ["N", 0.5, 0.3333, 0.3589], ["N", 0.6667, 0.6667, 0.3589], ["N", 0.8333, 1.0, 0.3589], ["N", 0.6667, 0.1667, 0.3589], ["N", 0.8333, 0.5, 0.3589], ["N", 0.0, 0.8333, 0.3589], ["N", 1.0, 0.3333, 0.3589], ["H", 0.3333, 1.0, 0.3374], ["H", 0.1667, 0.1667, 0.3374], ["H", 0.3333, 0.5, 0.3374], ["H", 0.5, 0.8333, 0.3374], ["H", 0.6667, 0.6667, 0.3374], ["H", 0.6667, 0.1667, 0.3374], ["H", 0.8333, 0.5, 0.3374], ["H", 0.0, 0.8333, 0.3374], ["H", 1.0, 0.3333, 0.3374], ["Ga", 0.981, 0.4941, 0.001], ["Ga", 0.1702, 0.8366, 0.9924], ["Ga", 0.9963, 0.0169, 0.0023], ["Ga", 0.1489, 0.3179, 0.0011], ["Ga", 0.3113, 0.6409, 0.9946], ["Ga", 0.3337, 0.1772, 0.9937], ["Ga", 0.5028, 0.4989, 0.0037], ["Ga", 0.6581, 0.8389, 0.0011], ["Ga", 0.4965, 0.9994, 0.0045], ["Ga", 0.6868, 0.3382, 0.001], ["Ga", 0.8328, 0.6762, 0.0031], ["Ga", 0.8516, 0.1788, 0.9983], ["N", 0.158, 0.6648, 0.01], ["N", 0.331, 0.0051, 0.0101], ["N", 0.1724, 0.168, 0.015], ["N", 0.3259, 0.4895, 0.013], ["N", 0.4811, 0.8226, 0.0121], ["N", 0.5082, 0.3298, 0.012], ["N", 0.6633, 0.6745, 0.0149], ["N", 0.8246, 0.0001, 0.0151], ["N", 0.6704, 0.1616, 0.0128], ["N", 0.8305, 0.5113, 0.017], ["N", 0.0074, 0.8469, 0.0112], ["N", 0.0014, 0.3428, 0.0165], ["Ga", 0.1658, 0.6669, 0.0526], ["Ga", 0.3302, 0.0009, 0.0531], ["Ga", 0.1685, 0.1675, 0.0552], ["Ga", 0.331, 0.4989, 0.0542], ["Ga", 0.4966, 0.8301, 0.0543], ["Ga", 0.5005, 0.3311, 0.0537], ["Ga", 0.6668, 0.6682, 0.0554], ["Ga", 0.8321, 0.0, 0.0553], ["Ga", 0.6687, 0.1665, 0.0548], ["Ga", 0.8335, 0.5013, 0.0564], ["Ga", 0.003, 0.8363, 0.0534], ["Ga", 0.0005, 0.3345, 0.056], ["N", 0.0, 0.5, 0.0682], ["N", 0.1667, 0.8333, 0.0682], ["N", 0.0, 0.0, 0.0682], ["N", 0.1667, 0.3333, 0.0682], ["N", 0.3333, 0.6667, 0.0682], ["N", 0.3333, 0.1667, 0.0682], ["N", 0.5, 0.5, 0.0682], ["N", 0.6667, 0.8333, 0.0682], ["N", 0.5, 0.0, 0.0682], ["N", 0.6667, 0.3333, 0.0682], ["N", 0.8333, 0.6667, 0.0682], ["N", 0.8333, 0.1667, 0.0682], ["Ga", 0.0, 0.5, 0.1095], ["Ga", 0.1667, 0.8333, 0.1095], ["Ga", 0.0, 0.0, 0.1095], ["Ga", 0.1667, 0.3333, 0.1095], ["Ga", 0.3333, 0.6667, 0.1095], ["Ga", 0.3333, 0.1667, 0.1095], ["Ga", 0.5, 0.5, 0.1095], ["Ga", 0.6667, 0.8333, 0.1095], ["Ga", 0.5, 0.0, 0.1095], ["Ga", 0.6667, 0.3333, 0.1095], ["Ga", 0.8333, 0.6667, 0.1095], ["Ga", 0.8333, 0.1667, 0.1095], ["N", 0.1667, 0.6667, 0.123], ["N", 0.3333, 1.0, 0.123], ["N", 0.1667, 0.1667, 0.123], ["N", 0.3333, 0.5, 0.123], ["N", 0.5, 0.8333, 0.123], ["N", 0.5, 0.3333, 0.123], ["N", 0.6667, 0.6667, 0.123], ["N", 0.8333, 1.0, 0.123], ["N", 0.6667, 0.1667, 0.123], ["N", 0.8333, 0.5, 0.123], ["N", 0.0, 0.8333, 0.123], ["N", 1.0, 0.3333, 0.123], ["Ga", 0.1667, 0.6667, 0.1642], ["Ga", 0.3333, 1.0, 0.1642], ["Ga", 0.1667, 0.1667, 0.1642], ["Ga", 0.3333, 0.5, 0.1642], ["Ga", 0.5, 0.8333, 0.1642], ["Ga", 0.5, 0.3333, 0.1642], ["Ga", 0.6667, 0.6667, 0.1642], ["Ga", 0.8333, 1.0, 0.1642], ["Ga", 0.6667, 0.1667, 0.1642], ["Ga", 0.8333, 0.5, 0.1642], ["Ga", 0.0, 0.8333, 0.1642], ["Ga", 1.0, 0.3333, 0.1642], ["N", 0.0, 0.5, 0.1777], ["N", 0.1667, 0.8333, 0.1777], ["N", 0.0, 0.0, 0.1777], ["N", 0.1667, 0.3333, 0.1777], ["N", 0.3333, 0.6667, 0.1777], ["N", 0.3333, 0.1667, 0.1777], ["N", 0.5, 0.5, 0.1777], ["N", 0.6667, 0.8333, 0.1777], ["N", 0.5, 0.0, 0.1777], ["N", 0.6667, 0.3333, 0.1777], ["N", 0.8333, 0.6667, 0.1777], ["N", 0.8333, 0.1667, 0.1777], ["Ga", 0.0, 0.5, 0.2189], ["Ga", 0.1667, 0.8333, 0.2189], ["Ga", 0.0, 0.0, 0.2189], ["Ga", 0.1667, 0.3333, 0.2189], ["Ga", 0.3333, 0.6667, 0.2189], ["Ga", 0.3333, 0.1667, 0.2189], ["Ga", 0.5, 0.5, 0.2189], ["Ga", 0.6667, 0.8333, 0.2189], ["Ga", 0.5, 0.0, 0.2189], ["Ga", 0.6667, 0.3333, 0.2189], ["Ga", 0.8333, 0.6667, 0.2189], ["Ga", 0.8333, 0.1667, 0.2189], ["N", 0.1667, 0.6667, 0.2324], ["N", 0.3333, 1.0, 0.2324], ["N", 0.1667, 0.1667, 0.2324], ["N", 0.3333, 0.5, 0.2324], ["N", 0.5, 0.8333, 0.2324], ["N", 0.5, 0.3333, 0.2324], ["N", 0.6667, 0.6667, 0.2324], ["N", 0.8333, 1.0, 0.2324], ["N", 0.6667, 0.1667, 0.2324], ["N", 0.8333, 0.5, 0.2324], ["N", 0.0, 0.8333, 0.2324], ["N", 1.0, 0.3333, 0.2324], ["H", 0.3333, 1.0, 0.2539], ["H", 0.1667, 0.1667, 0.2539], ["H", 0.3333, 0.5, 0.2539], ["H", 0.5, 0.8333, 0.2539], ["H", 0.6667, 0.6667, 0.2539], ["H", 0.6667, 0.1667, 0.2539], ["H", 0.8333, 0.5, 0.2539], ["H", 0.0, 0.8333, 0.2539], ["H", 1.0, 0.3333, 0.2539], ["O", 0.8093, 0.5522, 0.7886], ["N", 0.6249, 0.9515, 0.7757], ["O", 0.2651, 0.5219, 0.7959], ["O", 0.6464, 0.8623, 0.9626], ["O", 0.2823, 0.4212, 0.8494], ["Y", 0.3311, 0.3765, 0.8071], ["O", 0.6948, 0.8263, 0.63], ["O", 0.5304, 0.0234, 0.6331], ["N", 0.0515, 0.1753, 0.7845], ["O", 0.4754, 0.5633, 0.9134], ["O", 0.4818, 0.1948, 0.6777], ["Zr", 0.1979, 0.8947, 0.7349], ["Y", 0.7452, 0.6444, 0.8255], ["Y", 0.0102, 0.6521, 0.6551], ["N", 0.7139, 0.4543, 0.8497], ["Y", 0.0179, 0.37, 0.9404], ["Y", 0.8504, 0.1791, 0.868], ["O", 0.4628, 0.4969, 0.6795], ["N", 0.8739, 0.887, 0.9232], ["N", 0.1083, 0.6593, 0.7461], ["Y", 0.5805, 0.9225, 0.7252], ["N", 0.8236, 0.2654, 0.9118], ["O", 0.6281, 0.3507, 0.6295], ["Y", 0.1991, 0.565, 0.8404], ["N", 0.2215, 0.7153, 0.8799], ["Y", 0.8142, 0.3764, 0.8159], ["Y", 0.4512, 0.2101, 0.7217], ["N", 0.5434, 0.2358, 0.7981], ["N", 0.9896, 0.1808, 0.6841], ["Y", 0.6995, 0.668, 0.6569], ["O", 0.434, 0.275, 0.8898], ["O", 0.8531, 0.0634, 0.7356], ["N", 0.9956, 0.177, 0.9715], ["O", 0.8772, 0.7003, 0.6853], ["O", 0.0953, 0.3809, 0.7304], ["Y", 0.6657, 0.0152, 0.9298], ["O", 0.2134, 0.9337, 0.7798], ["O", 0.6602, 0.463, 0.7277], ["O", 0.6927, 0.1654, 0.8399], ["N", 0.9548, 0.4484, 0.6334], ["O", 0.8578, 0.6731, 0.6289], ["Y", 0.2179, 0.2319, 0.8743], ["Y", 0.9112, 0.5223, 0.8812], ["Y", 0.1622, 0.2259, 0.7404], ["O", 0.4324, 0.6903, 0.739], ["O", 0.4457, 0.8854, 0.9175], ["Y", 0.0851, 0.4693, 0.7705], ["O", 0.8289, 0.1585, 0.6335], ["O", 0.0341, 0.5668, 0.9232], ["O", 0.2788, 0.1655, 0.8344], ["N", 0.688, 0.8077, 0.6949], ["O", 0.7001, 0.9654, 0.8867], ["O", 0.3958, 0.7839, 0.826], ["Y", 0.5219, 0.564, 0.7217], ["Zr", 0.2497, 0.7136, 0.927], ["Y", 0.5959, 0.4229, 0.7735], ["Y", 0.4509, 0.0169, 0.7848], ["Y", 0.4274, 0.31, 0.648], ["N", 0.548, 0.5664, 0.7996], ["Y", 0.5173, 0.2165, 0.846], ["O", 0.3697, 0.7036, 0.6273], ["Zr", 0.8578, 0.8831, 0.8808], ["N", 0.3028, 0.2051, 0.9549], ["Zr", 0.3453, 0.4265, 0.9406], ["O", 0.5127, 0.5123, 0.9656], ["O", 0.9804, 0.8184, 0.8242], ["O", 0.6879, 0.7154, 0.8641], ["N", 0.2586, 0.5568, 0.9558], ["Y", 0.668, 0.6969, 0.9416], ["Y", 0.3426, 0.9563, 0.6605], ["O", 0.1724, 0.7967, 0.6933], ["Y", 0.7189, 0.2674, 0.6571], ["Y", 0.1668, 0.8785, 0.8647], ["Y", 0.9072, 0.9136, 0.7073], ["O", 0.3055, 0.1151, 0.6289], ["O", 0.9614, 0.8082, 0.741], ["Y", 0.4727, 0.7152, 0.7886], ["O", 0.5664, 0.1464, 0.9449], ["N", 0.3846, 0.3539, 0.7475], ["Y", 0.9655, 0.7324, 0.9307], ["O", 0.1546, 0.2982, 0.9166], ["O", 0.17, 0.0229, 0.8997], ["Zr", 0.3499, 0.5495, 0.6496], ["O", 0.1837, 0.5111, 0.6738], ["O", 0.8246, 0.6763, 0.9653], ["N", 0.845, 0.3711, 0.9713], ["N", 0.192, 0.838, 0.9513], ["Y", 0.0735, 0.0414, 0.8162], ["O", 0.438, 0.8357, 0.6842], ["O", 0.9706, 0.3999, 0.8536], ["Y", 0.2499, 0.655, 0.7102], ["Y", 0.4711, 0.8702, 0.869], ["Zr", 0.7236, 0.3423, 0.9355], ["Y", 0.8868, 0.5886, 0.7217], ["Y", 0.5901, 0.4978, 0.884], ["O", 0.8798, 0.4082, 0.6925], ["Y", 0.0267, 0.7254, 0.7862], ["O", 0.2046, 0.0715, 0.7184], ["O", 0.0457, 0.5649, 0.809], ["O", 0.9587, 0.7508, 0.8825], ["Zr", 0.8336, 0.1045, 0.7759], ["Zr", 0.0348, 0.3248, 0.6511], ["O", 0.1754, 0.8188, 0.6312], ["Y", 0.3699, 0.078, 0.921], ["O", 0.6953, 0.1131, 0.6935], ["O", 0.4001, 0.0175, 0.87], ["N", 0.4162, 0.0008, 0.737], ["N", 0.7451, 0.5171, 0.9151], ["Y", 0.0765, 0.089, 0.9366], ["N", 0.9854, 0.0707, 0.8588], ["O", 0.5096, 0.5252, 0.6275], ["Y", 0.6472, 0.9422, 0.6601], ["N", 0.2133, 0.3576, 0.6311], ["O", 0.8567, 0.2939, 0.7734], ["Zr", 0.9, 0.2438, 0.7107]]}, "definitions": "The barrier for holes is the channel's valence edge less the insulator's, and that for electrons is the insulator's conduction edge less the channel's. By our own rule, the glass's valence edge passes over one filled level for every 20 anions, which in oxides usually puts it 0.2 to 0.7 eV under the highest, and with nitrogen can put it further. Its conduction edge passes over up to as many empty levels that are spread over fewer than ten atoms.", "run_times": ["r²SCAN and HSE06 on the channel's crystal (4 atoms): 11 s on 16 vCPUs (Intel Xeon).", "melt, quench and vibrations of the glass with PET-MAD, 6 runs (98 atoms): 1,436 to 1,898 s each on 4 vCPUs (AMD EPYC).", "r²SCAN relaxation of the glass in the DFT code, 6 runs (98 atoms): 156 to 462 s each on 16 vCPUs (AMD EPYC, Intel Xeon).", "levels of the glass in the DFT code, once with HSE06 and twice with dielectric-dependent PBE0, 6 runs (98 atoms): 207 to 1,014 s each on 16 vCPUs (AMD EPYC).", "melt and quench of the insulator on the channel with PET-MAD, 10 runs (283 atoms): 673 to 2,018 s each on 16 vCPUs (AMD EPYC, Intel Xeon).", "r²SCAN relaxation of the stack in the DFT code, 10 runs (373 atoms): 338 to 889 s each on 16 vCPUs (AMD EPYC, Intel Xeon)."]}